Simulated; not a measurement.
{"formula": "La5Rh2Pd2", "space_group": "Cmce", "property": "Bader charges", "method": {"name": "r²SCAN, with Bader's analysis of the density", "program": "our DFT code", "known_error": "In our tests on over 100 crystals, our DFT code's and VASP's mean charges of an element differed by 0.01 e in the median, and by about 0.3 e at most, in perchlorates, where our DFT code's match a calculation with all the electrons."}, "notes": ["Sites are numbered by element in the order of the structure's list, and are given only where an element's atoms differ by 0.05 e or more.", "A Bader charge is not an oxidation state: in a salt it's usually smaller, and in an alloy it also counts how the atoms share the space.", "Our own script averages the atoms' charges, and gives any maximum of the density on a bond between two like atoms of a non-metal or metalloid to those atoms.", "Electrons between the atoms, as in an electride, count as an atom's unless the density has a maximum there."], "structure": {"cell": {"a": 15.138, "b": 7.909, "c": 7.812}, "sites": [["La", "4a", 0, 0, 0], ["La", "16g", 0.1334, 0.1739, 0.3328], ["Rh", "8f", 0, 0.1343, 0.6326], ["Pd", "8d", 0.2081, 0, 0]], "relaxed_in": "r²SCAN", "starting_structure": "a calculated one from the Alexandria database"}, "values": {"mean_charges_e": {"La": 1.26, "Rh": -1.61, "Pd": -1.53}, "charges_of_unlike_sites_e": {"La1": 1.12, "La2": 1.29}, "mean_basin_volumes_Å3": {"La": 23.4, "Rh": 27.1, "Pd": 31.3}}, "ground_state": {"method": "r²SCAN", "program": "our DFT code", "energy_above_hull_meV_per_atom": 39, "magnetic_order": "none"}, "run_times": {"this_property": ["Our DFT code, r²SCAN single point with Bader charges (18 atoms, 200 k-points): 25 s on 16 vCPUs (Intel Xeon)."]}}